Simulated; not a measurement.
{"formula": "LiIr3", "space_group": "Imm2", "property": "Bader charges", "method": {"name": "r²SCAN, with Bader's analysis of the density", "program": "our DFT code", "known_error": "In our tests on over 100 crystals, our DFT code's and VASP's mean charges of an element differed by 0.01 e in the median, and by about 0.3 e at most, in perchlorates, where our DFT code's match a calculation with all the electrons."}, "notes": ["Sites are numbered by element in the order of the structure's list, and are given only where an element's atoms differ by 0.05 e or more.", "A Bader charge is not an oxidation state: in a salt it's usually smaller, and in an alloy it also counts how the atoms share the space.", "Our own script averages the atoms' charges, and gives any maximum of the density on a bond between two like atoms of a non-metal or metalloid to those atoms.", "Electrons between the atoms, as in an electride, count as an atom's unless the density has a maximum there.", "The values leave out spin–orbit coupling."], "structure": {"cell": {"a": 2.676, "b": 8.703, "c": 4.67}, "sites": [["Li", "2a", 0, 0, 0], ["Ir", "2b", 0, 0.5, 0.0165], ["Ir", "4d", 0, 0.2403, 0.3246]], "relaxed_in": "r²SCAN", "starting_structure": "a measured one from the Crystallography Open Database"}, "values": {"mean_charges_e": {"Li": 0.85, "Ir": -0.28}, "charges_of_unlike_sites_e": {"Ir1": -0.32, "Ir2": -0.27}, "mean_basin_volumes_Å3": {"Li": 2.9, "Ir": 17.2}}, "ground_state": {"method": "r²SCAN", "program": "our DFT code", "energy_above_hull_meV_per_atom": 0, "magnetic_order": "none"}, "run_times": {"this_property": ["Our DFT code, r²SCAN single point with Bader charges (4 atoms, 4,096 k-points): 41 s on 4 vCPUs (AMD EPYC)."]}}